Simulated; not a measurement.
{"series": "Knocking F, kicked with any ligands of its own, off bare TiN(100), along the normal, after a modification (4 in the cell, or 5.6 per nm²)", "what_changes": "the modifier, and with it the site", "about": "These values are gathered from the members' own records, and the series may have further members that aren't given here. A pair of members is compared in the methods that have both. The methods disagree on it if two put it in opposite orders, each by more than any stated margin, and it's otherwise too close to tell if one is within that margin. Signs are counted likewise. A percentage is null where the mean size is within the margin. Agreement between methods doesn't show that they're right.", "quantities": [{"quantity": "the least kick that takes it off, in eV", "methods_and_checks": ["Molecular dynamics in r²SCAN in VASP, on few k-points, with each threshold found to within 3%. Where surfaces are compared, each has one site, chosen for its few bonds to the host, and beside a foreign atom if any is. It needn't be the easiest site. A group's atoms all get the same velocity, and the threshold for a recoil of just one of them could be quite different. A sample was searched again in other functionals. Three thresholds in r²SCAN were checked against electron-beam damage. A threshold's largest part is the energy to free an atom, which was checked by 24 elements' cohesive energies, without zero-point or spin–orbit terms. In r²SCAN those are a mean of 0.36 eV (6%) off, and the differences between elements 0.51 eV (25%), of which 94% have the right sign. The three thresholds meet the marks that were set beforehand, and those differences miss theirs, of 20%. Neither check has a surface of this sort, so it's unchecked."], "members": [{"member": "N replaced by 3 F: F from atom 65, with 1 bond to Ti", "note": "After a weaker kick it comes back while moving fast sideways, and might then bounce off. Its own record lists doubts.", "r²SCAN": 8.16}, {"member": "added F: F from atom 64, with 1 bond to Ti", "note": "Its own record lists doubts.", "r²SCAN": 6.34}]}, {"quantity": "the frozen removal energy, in eV", "methods_and_checks": ["In VASP, on few k-points. The energy to take the kicked atoms far away with every atom frozen, theirs and the slab's, as single points on the r²SCAN structure. The slab and the free atoms are each neutral, and each the lowest that a few starting spins led to. The other methods start from r²SCAN's electronic states, and only rVV10 has long-range dispersion. Nothing relaxes, so it's more than a desorption energy. It can't be measured."], "members": [{"member": "N replaced by 3 F: F from atom 65, with 1 bond to Ti", "note": "Its own record lists doubts.", "r²SCAN": 6.2, "r²SCAN+rVV10": 6.27, "PBEsol": 6.49, "RPBE": 5.95}, {"member": "added F: F from atom 64, with 1 bond to Ti", "note": "Its own record lists doubts.", "r²SCAN": 6.03, "r²SCAN+rVV10": 6.09, "PBEsol": 6.2, "RPBE": 5.67}], "agreement": {"margin": 0.1, "all methods": {"on_each_member's_sign": {"agree": 2, "disagree": 0}, "on_each_pair's_order": {"agree": 1, "disagree": 0}}, "r²SCAN+rVV10 against r²SCAN": {"on_each_member's_sign": {"agree": 2, "disagree": 0}, "on_each_pair's_order": {"agree": 1, "disagree": 0}, "mean_difference": 0.065, "mean_absolute_difference_as_percent_of_the_mean_size": 1.1, "mean_absolute_difference_in_changes_between_members_as_percent_of_their_mean_size": 5.9}, "PBEsol against r²SCAN": {"on_each_member's_sign": {"agree": 2, "disagree": 0}, "on_each_pair's_order": {"agree": 1, "disagree": 0}, "mean_difference": 0.23, "mean_absolute_difference_as_percent_of_the_mean_size": 3.8, "mean_absolute_difference_in_changes_between_members_as_percent_of_their_mean_size": 70.6}, "RPBE against r²SCAN": {"on_each_member's_sign": {"agree": 2, "disagree": 0}, "on_each_pair's_order": {"agree": 1, "disagree": 0}, "mean_difference": -0.305, "mean_absolute_difference_as_percent_of_the_mean_size": 5.0, "mean_absolute_difference_in_changes_between_members_as_percent_of_their_mean_size": 64.7}}}]}